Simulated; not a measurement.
{"property": "core-level binding energies and their shifts (XPS)", "surface": "bare Pd(111)", "species": "NF3 (nitrogen trifluoride), after a reaction on the surface. It is split into F2N (bonded to the surface's Pd) and F (bonded to the surface's Pd). Within the adsorbate 1 F–N bond opened.", "structure_from": "r²SCAN+rVV10 in our DFT code relaxed it, after a search with a learned potential. That search was for the whole adsorbate and met this product on the way, so other products may lie lower, and the barrier to it wasn't calculated. In that functional it lies at -1.91 eV from the clean slab and the free adsorbate.", "series": ["Core levels of the products of the adsorption of fluorinating gases on bare Pd(111), changing the gas", "Core levels of the products of the adsorption of the compounds MF3 on bare Pd(111), changing the central atom M", "Core levels of the products of the adsorption of NF3 on the close-packed faces of bare metals, changing the metal"], "slab": "The slab was cut from the bulk crystal, with 4 atomic layers. The lowest 2 are held at the bulk's places. Here its cell has 64 Pd, N and 3 F in all, on 1.05 nm², which makes 0.95 of the added species per nm².", "definition": "A binding energy is the energy that takes one electron out of that atom's core shell, with the other electrons relaxed and the nuclei held, as in the main line of an X-ray photoelectron spectrum (XPS). It counts from the Fermi level. For a shift from a gas, the clean face's work function is added. A shift is this line less the other, so that a positive one is a higher binding energy. Its initial-state part is the change in the depth of the shell's Kohn–Sham level without a hole, and its final-state part is the rest, which is negative where the hole is better screened. Satellites, multiplets and vibrations are left out.", "method": "Plane-wave PAW DFT in VASP 6.6.1, in r²SCAN, RPBE and PBEsol, all on that one structure, with a cutoff of 450 eV, real-space projectors, Gaussian smearing of 0.15 eV, a shifted 3×3 mesh, and the Coulomb kernel cut off across the vacuum. The PAW files are Pd, N_GW and F. Each energy is the difference of two self-consistent total energies, with and without the hole (ΔSCF). The hole is spherical and has no spin, and the rest of the core is frozen. The runs have no spin. The electron goes to the Fermi level. Our own classical correction, for a charge and its mirror image with the calculated dipole, takes out the repulsion of the hole's periodic images. Charges are Bader's, from critic2, and count the hole's own. They're only a rough guide to a shift, since a hole makes its atom's basin swell, and the border between two atoms of one element moves easily. So a species' gain of Bader electrons overstates what the hole draws from the slab, most of all where its atom is bonded to the surface. A bond here is a distance within about 0.4 Å of the sum of two covalent radii.", "scale": "The calculation gives only differences, so each functional is made to match one measured line of each element, which no shift depends on: F 1s at 694.31 eV in HF gas (as given by Beach, 1985); N 1s at 405.52 eV in NH3 gas (as given by Jana and Herbert, 2023); Pd 3d5/2 at 335.08 eV from the Fermi level in palladium (as given by NIST Technical Note 1289).", "known_errors": "Our lab check was on faces of metals, clean and with atoms or small molecules. r²SCAN missed 19 measured shifts of the substrate's own top atoms by 0.07 eV on average, or 20% of their mean size (RPBE by 0.06 eV and PBEsol by 0.06 eV), and by 0.1 at most, and had the right sign in 15 of the 15 of 0.2 eV or more. It missed 34 binding energies by 0.20 eV on average, or 0.05% (RPBE by 0.26 eV and PBEsol by 0.27 eV), and by 0.7 at most. In a change of those from one species or surface to another it missed by 0.29 eV, or 23% of the changes' mean size. That met our own marks. It had no case like this one, with such a species on this sort of substrate, so these values' errors may be larger. On the molecules by which we chose the PAW files, r²SCAN's shifts differed on average from those of all-electron PySCF, whose whole core relaxes, by 0.03 eV for F (3%; 8 molecules; 0.01 eV in the final-state part alone), 0.04 eV for N (1%; 8 molecules; 0.02 eV in the final-state part alone) and 0.12 eV for Pd (in a shift of only 0.0; 2 molecules; 0.01 eV in the final-state part alone). In tests on Al, Cu or Ru, a line moved by 0.02 eV on average and 0.07 at most with the holes twice as far apart, at the same coverage (6 holes, in PBEsol); by 0.01 eV on average and 0.02 at most with a finer k-mesh (6 holes, in PBEsol); by 0.04 eV on average and 0.14 at most with a cutoff of 600 eV and exact projectors (6 holes, in r²SCAN). At the top of a tall species the holes' distance moved one by 0.11 eV. No thicker slab of a metal was tested. No shift of a surface species from a free molecule was checked against measurements, and such a one also has the error of the face's vacuum level. The lines are for this coverage, and include the field of the species in the other cells. In three PBEsol tests outside metals, a quarter of the coverage moved a line by 0.14 to 0.37 eV, or 14 to 27% of the species' change to the vacuum level. A line also depends on its structure: bonds 0.02 Å shorter moved one molecule's Hf 4f by 0.22 eV.", "substrate": {"about": "Its own lines are of a hole in a supercell of 64 atoms of the bulk crystal, at the slab's calculated lattice. The scales' crystals have lattices of their own, so even a pure metal's line can differ a little from the one that sets its scale.", "binding_energy_eV": {"Pd 3d5/2": {"r²SCAN": 335.09, "RPBE": 335.09, "PBEsol": 335.09}}, "clean_face's_work_function_eV": {"r²SCAN": 5.28, "RPBE": 5.08, "PBEsol": 5.4}, "work_function_with_the_species_in_r²SCAN_eV": 5.74}, "lines": [{"line": "F 1s", "atom": "F1", "which_is": "F, bonded to 3 Pd of the surface", "atoms_like_it_with_itself": 1, "bond_lengths_ang": {"surface Pd": [2.2, 2.21, 2.26]}, "height_over_the_clean_face's_outermost_heavy_atom_ang": 1.5, "binding_energy_eV": {"r²SCAN": 682.01, "RPBE": 682.06, "PBEsol": 682.16}, "shifts": [{"from": "free NF3's F bonded to N", "eV": {"r²SCAN": -7.51, "RPBE": -7.46, "PBEsol": -7.22}, "initial-state_part_in_r²SCAN_eV": -3.05, "final-state_part_in_r²SCAN_eV": -4.46}], "in_r²SCAN": {"bader_charge_without_and_with_the_hole_e": [-0.63, -0.05], "species'_gain_of_bader_electrons_with_the_hole": 0.44, "correction_for_the_hole's_images_already_included_eV": -0.01}}, {"line": "N 1s", "atom": "N2", "which_is": "N in F2N, bonded to 2 F, and to Pd of the surface", "atoms_like_it_with_itself": 1, "bond_lengths_ang": {"F": [1.41, 1.41], "surface Pd": [1.96]}, "height_over_the_clean_face's_outermost_heavy_atom_ang": 2.1, "binding_energy_eV": {"r²SCAN": 400.7, "RPBE": 400.65, "PBEsol": 400.83}, "shifts": [{"from": "free NF3's N bonded to 3 F", "eV": {"r²SCAN": -8.23, "RPBE": -8.16, "PBEsol": -7.9}, "initial-state_part_in_r²SCAN_eV": -2.88, "final-state_part_in_r²SCAN_eV": -5.35}], "in_r²SCAN": {"bader_charge_without_and_with_the_hole_e": [0.38, 0.13], "species'_gain_of_bader_electrons_with_the_hole": 0.88, "correction_for_the_hole's_images_already_included_eV": 0.0}}, {"line": "F 1s", "atom": "F3", "which_is": "F in F2N, bonded to N", "atoms_like_it_with_itself": 2, "bond_lengths_ang": {"N": [1.41]}, "height_over_the_clean_face's_outermost_heavy_atom_ang": 2.5, "binding_energy_eV": {"r²SCAN": 684.79, "RPBE": 684.81, "PBEsol": 684.85}, "shifts": [{"from": "free NF3's F bonded to N", "eV": {"r²SCAN": -4.72, "RPBE": -4.7, "PBEsol": -4.52}, "initial-state_part_in_r²SCAN_eV": -0.83, "final-state_part_in_r²SCAN_eV": -3.89}], "in_r²SCAN": {"bader_charge_without_and_with_the_hole_e": [-0.35, 0.12], "species'_gain_of_bader_electrons_with_the_hole": 0.64, "correction_for_the_hole's_images_already_included_eV": -0.02}}, {"line": "Pd 3d5/2", "atom": "Pd4", "which_is": "surface Pd bonded to 9 Pd, and to F of the species", "atoms_like_it_with_itself": 3, "bond_lengths_ang": {"Pd": "2.65 to 2.88", "species F": [2.2]}, "height_over_the_clean_face's_outermost_heavy_atom_ang": 0.0, "binding_energy_eV": {"r²SCAN": 334.86, "RPBE": 334.83, "PBEsol": 334.83}, "shifts": [{"from": "the substrate's own line", "eV": {"r²SCAN": -0.23, "RPBE": -0.26, "PBEsol": -0.26}, "initial-state_part_in_r²SCAN_eV": -0.23, "final-state_part_in_r²SCAN_eV": 0.0}], "in_r²SCAN": {"bader_charge_without_and_with_the_hole_e": [0.16, 0.3], "range_of_the_like_atoms'_initial-state_shifts_from_this_one_eV": [-0.08, 0.02], "correction_for_the_hole's_images_already_included_eV": 0.0}}, {"line": "Pd 3d5/2", "atom": "Pd5", "which_is": "surface Pd bonded to 9 Pd, and to N of the species", "atoms_like_it_with_itself": 1, "bond_lengths_ang": {"Pd": "2.72 to 2.85", "species N": [1.96]}, "height_over_the_clean_face's_outermost_heavy_atom_ang": 0.2, "binding_energy_eV": {"r²SCAN": 336.2, "RPBE": 336.1, "PBEsol": 336.08}, "shifts": [{"from": "the substrate's own line", "eV": {"r²SCAN": 1.11, "RPBE": 1.01, "PBEsol": 0.99}, "initial-state_part_in_r²SCAN_eV": 0.74, "final-state_part_in_r²SCAN_eV": 0.37}], "in_r²SCAN": {"bader_charge_without_and_with_the_hole_e": [0.21, 0.32], "correction_for_the_hole's_images_already_included_eV": 0.0}}], "agreement_of_the_functionals": {"shifts_whose_sign_they_agree_on": 5, "shifts_whose_sign_they_disagree_on": 0, "their_mean_span": "0.19 eV, or 4% of the shifts' mean size"}, "clean_face's_top_atoms'_binding_energies_in_r²SCAN_eV": ["Pd bonded to 9 Pd, 0.0 Å deep: 334.83", "Pd bonded to 12 Pd, 2.2 Å deep: 335.02"], "structure": {"about": "In Å, with z along the outward normal. The atoms with lines are numbered, and the rest of the species and the slab's nearest atoms follow.", "cell_ang": [[11.004, 0.0, 0.0], [-5.502, 9.529, 0.0], [0.0, 0.0, 20.0]], "atoms": ["F1 0.00 0.00 0.00", "N2 4.08 0.81 0.63", "F3 4.82 -0.32 1.06", "Pd4 1.38 0.86 -1.49", "Pd5 4.10 0.83 -1.33", "F 4.91 1.85 1.08", "Pd -0.05 -1.64 -1.48", "Pd -1.48 0.86 -1.49", "Pd 2.70 1.60 -3.67", "Pd 2.71 3.24 -1.47", "Pd 6.82 0.82 -1.48", "Pd 5.46 3.21 -1.47", "Pd -0.05 3.23 -1.49", "Pd 5.46 -1.57 -1.47", "Pd -0.05 1.62 -3.74", "Pd 1.32 -0.76 -3.74", "Pd 2.71 -1.58 -1.50", "Pd 5.44 1.61 -3.71", "Pd 4.08 -0.75 -3.70", "Pd 8.19 -1.57 -1.49"]}, "run_times": ["the ground state of a slab in VASP, in PBEsol and then RPBE and then r²SCAN (68 atoms): 1,787 s on 16 vCPUs (Intel Xeon).", "a core hole of a slab in VASP, in PBEsol and then RPBE and then r²SCAN, 5 runs (68 atoms): 1,519 to 2,264 s each on 16 vCPUs (AMD EPYC, Intel Xeon)."]}